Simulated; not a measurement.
{"property": "energy of a planar fault", "host": "Si", "host_structure": "diamond-cubic", "fault": "coherent twin boundary on (1 1 1)", "series": ["The coherent twin boundary on (1 1 1) in diamond-cubic crystals", "Planar faults in diamond-cubic Si"], "definition": "The energy is the excess over the perfect crystal, for each unit of the fault's area.", "method": "r²SCAN, with plane waves and PAW, in a periodic cell of 44 atoms with no vacuum, and two boundaries in its 69 Å. The stacking defines the structure, so none was searched for. The atoms and the cell relaxed along the normal, keeping the threefold symmetry. The plane waves faded out smoothly about a cutoff of 300 eV, with Gaussian smearing of 0.01 eV, and energies are taken to zero width. It was relaxed on 7×7×1 k-points, and its energy is on 12×12×1. The DFT code's search for lower electronic states ran on each final structure, and included magnetic ones. HSE06, PBEsol and LDA repeated it as single points on r²SCAN's structures, at 300, 300 and 300 eV. The structures were scaled by 0.998 for PBEsol and 0.992 for LDA, which brings the pure host to that functional's own volume. HSE06 took the coarser mesh, and its energies add r²SCAN's change from that to the finer one. TASK gave band edges alone. There is no spin–orbit coupling, and no vibration or temperature. Neighbours are listed out to 2.88 Å, or to 1.22 times the nearest one's distance if that is more.", "known_errors": "Against measured intrinsic, I2 and single Shockley faults in 20 semiconductors, the median error was 10% (6 mJ/m²) in r²SCAN, 11% in HSE06, 18% in PBEsol and 29% in LDA. r²SCAN missed by a factor of 1.7 to 4.6 in ZnO, where it was low, and in GaN, InN, BeO, ZnS and ZnSe, where it was high. Other stackings' energies weren't checked. Cells half as long again moved 14 faults' energies by 1.2 mJ/m² (0.5%) on average, and at most by 9 (2.5%).", "fault_energy_mJ_per_m2": {"r2SCAN": 18.8, "HSE06": 19.0, "PBEsol": 6.8, "LDA": 7.0}, "agreement": "The methods agree on the sign. They span 12.2, or 95% of their mean size.", "beyond_DFT": {"about": "The random-phase approximation on r²SCAN's orbitals, in the DFT code, for unrelaxed and evenly spaced layers in a cell of 20 atoms, on 9×9×1 k-points, at 570 eV with screening to 300. The estimate adds its difference from r²SCAN there to r²SCAN's relaxed energy. On 19 measured faults such estimates had a median error of 16% (4 mJ/m²), against about 10% for r²SCAN.", "in_that_cell_mJ_per_m2": {"r2SCAN": 21.6, "RPA": 28.4}, "RPA_estimate_mJ_per_m2": 25.7}, "band_edges": {"about": "These are one-electron levels of the repeated cell, with no exciton. Each shift is from the perfect crystal's edge, aligned by the atoms' potentials midway between faults, and a narrowing over the gap means that the bands overlap. r²SCAN looked for the edges at the crystal's valleys and along lines of the plane's zone, and the other functionals took its best k-points, which are in the cell's first two reciprocal vectors. A share is a level's within 4 Å of a fault's middle, where 18% of the atoms lie. A level that the fault binds weakly or repels depends on the faults' spacing. A shift away from the gap comes from the repetition, and a lone fault has none. Against 12 measured falls of an exciton's energy at stacking faults, HSE06's narrowing had a median error of 23% (0.03 eV). It was within 15% for six of seven faults in 4H-SiC and 78% too large for the (4,1) fault, and 31 to 52% too small in GaN, ZnO and GaAs. Other boundaries' levels weren't checked. Cells half as long again moved five narrowings by 0.02 eV (14%) on average, and more than doubled 3C-SiC's, which is polar.", "HSE06": {"perfect_gap_eV": 1.139, "narrowing_eV": -0.013, "last_filled_level": {"shift_eV": 0.028, "share_near_a_fault": 0.34, "k_in_the_plane": [0.0, 0.0]}, "first_empty_level": {"shift_eV": 0.041, "share_near_a_fault": 0.17, "k_in_the_plane": [0.417, 0.0]}}, "r2SCAN": {"perfect_gap_eV": 0.774, "narrowing_eV": -0.012, "last_filled_level": {"shift_eV": 0.028, "share_near_a_fault": 0.32, "k_in_the_plane": [0.0, 0.0]}, "first_empty_level": {"shift_eV": 0.04, "share_near_a_fault": 0.16, "k_in_the_plane": [0.417, 0.0]}}, "TASK": {"perfect_gap_eV": 1.02, "narrowing_eV": -0.019, "last_filled_level": {"shift_eV": 0.028, "share_near_a_fault": 0.3, "k_in_the_plane": [0.0, 0.0]}, "first_empty_level": {"shift_eV": 0.048, "share_near_a_fault": 0.14, "k_in_the_plane": [0.417, 0.0]}}, "agreement_on_the_narrowing": "The methods agree on the sign. They span 0.007, or 48% of their mean size."}, "at_the_fault_r2SCAN": {"energy_for_each_cell_of_the_plane_meV": 15.1, "area_of_that_cell_ang2": 12.84, "on_the_coarser_mesh_mJ_per_m2": 19.6, "expansion_along_the_normal_ang": 0.016, "before_relaxing_mJ_per_m2": 21.0, "layers_by_cubic_or_hexagonal_stacking": "ccccchcccccccccchccccc", "nearest_inequivalent_atoms": [{"element": "Si", "height_ang": -5.12, "stacking": "cubic", "neighbours_ang": "4 Si at 2.357", "bader_charge_e": 0.0}, {"element": "Si", "height_ang": -4.33, "stacking": "cubic", "neighbours_ang": "4 Si at 2.357", "bader_charge_e": 0.01}, {"element": "Si", "height_ang": -1.98, "stacking": "cubic", "neighbours_ang": "4 Si at 2.358", "bader_charge_e": 0.01}, {"element": "Si", "height_ang": -1.19, "stacking": "hexagonal", "neighbours_ang": "3 Si at 2.358, 1 Si at 2.376", "bader_charge_e": -0.01}]}, "perfect_crystal_r2SCAN": {"space_group": "Fd-3m (227)", "unstrained_cell_to_which_the_indices_refer": {"a_ang": 5.444, "b_ang": 5.444, "c_ang": 5.444, "alpha": 90.0, "beta": 90.0, "gamma": 90.0}, "bulk_modulus_at_fixed_shape_and_sites_GPa": 97, "unstrained_gap_eV": 0.77, "atoms": [{"element": "Si", "neighbours_ang": "4 Si at 2.358", "bader_charge_e": 0.0}]}, "structure_r2SCAN": {"space_group": "P6_3/mmc (194)", "cell_ang": [[3.85, 0.0, 0.0], [1.925, 3.334, 0.0], [0.0, 0.0, 69.187]], "atoms_ang": ["Si 0.000 0.000 -0.016", "Si 0.000 0.000 2.342", "Si 3.850 2.223 3.127", "Si 3.850 2.223 5.485", "Si 1.925 1.111 6.270", "Si 1.925 1.111 8.628", "Si 0.000 0.000 9.413", "Si 0.000 0.000 11.771", "Si 3.850 2.223 12.556", "Si 3.850 2.223 14.911", "Si 1.925 1.111 15.700", "Si 1.925 1.111 18.076", "Si 3.850 2.223 18.864", "Si 3.850 2.223 21.220", "Si 0.000 0.000 22.005", "Si 0.000 0.000 24.362", "Si 1.925 1.111 25.148", "Si 1.925 1.111 27.505", "Si 3.850 2.223 28.291", "Si 3.850 2.223 30.649", "Si 0.000 0.000 31.434", "Si 0.000 0.000 33.792", "Si 1.925 1.111 34.577", "Si 1.925 1.111 36.935", "Si 3.850 2.223 37.720", "Si 3.850 2.223 40.078", "Si 0.000 0.000 40.864", "Si 0.000 0.000 43.221", "Si 1.925 1.111 44.007", "Si 1.925 1.111 46.364", "Si 3.850 2.223 47.149", "Si 3.850 2.223 49.504", "Si 0.000 0.000 50.293", "Si 0.000 0.000 52.669", "Si 3.850 2.223 53.458", "Si 3.850 2.223 55.813", "Si 1.925 1.111 56.598", "Si 1.925 1.111 58.956", "Si 0.000 0.000 59.741", "Si 0.000 0.000 62.099", "Si 3.850 2.223 62.884", "Si 3.850 2.223 65.242", "Si 1.925 1.111 66.027", "Si 1.925 1.111 68.385"]}, "run_times": ["r²SCAN relaxation of the perfect crystal, in the DFT code (2 atoms): 6 s on 8 vCPUs (AMD EPYC).", "r²SCAN relaxation of a fault, with single points of it and of the perfect crystal, in the DFT code (44 atoms): 130 s on 16 vCPUs (AMD EPYC).", "HSE06 single points on r²SCAN's structures, in the DFT code (44 atoms): 17 s on one H200.", "PBEsol search for the perfect crystal's volume, in the DFT code (2 atoms): 4 s on 8 vCPUs (AMD EPYC).", "PBEsol single points on r²SCAN's structures, in the DFT code (44 atoms): 54 s on 16 vCPUs (AMD EPYC).", "LDA search for the perfect crystal's volume, in the DFT code (2 atoms): 4 s on 8 vCPUs (AMD EPYC).", "LDA single points on r²SCAN's structures, in the DFT code (44 atoms): 50 s on 16 vCPUs (AMD EPYC).", "TASK single points on r²SCAN's structures, in the DFT code (44 atoms): 84 s on 16 vCPUs (AMD EPYC).", "r²SCAN single points with the RPA's energy, on short unrelaxed cells, in the DFT code (20 atoms): 29 s on one H200."]}